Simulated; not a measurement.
{"formula": "Cu2CdSiTe2S2", "space_group": "Fmm2", "property": "point defect", "of": {"defect": "N on Te's site"}, "method": {"name": "HSE06 supercell at one k-point, with the atoms held where r²SCAN left them after a search in PBEsol, and corrected for its size", "program": "VASP 6.6.1, with our DFT code for the band gap and the permittivities, and pydefect 0.10.1 for the correction"}, "notes": ["Charges from +1 to −1 were calculated, in a supercell of 48 atoms whose images lie 10.7 Å apart. There, at one mean-value k-point, away from Γ, VASP relaxed eight defect structures with PBEsol, and then, with r²SCAN, the best at each charge that the defect held. A relaxation stops, often at its first step in the second functional, once it is predicted to gain under 4 meV more in the first or 8 meV in the second, and that gain is counted. One that runs out of steps may have up to 50 meV left. The size correction (after Kumagai and Oba) uses a static permittivity of 10.9 to 12.3 by axis.", "Only the nearest neighbours are listed, so longer bonds may be left out.", "The remaining notes are on the crystal's structure and ground state.", "r²SCAN puts Cu's and Ag's filled d levels too high, so such a compound's gap is typically 0.6 to 1.1 eV too narrow, and can close."], "caution": "Some of these results are doubtful; see the notes after them.", "structure": {"cell": {"a": 8.194, "b": 8.265, "c": 11.006}, "sites": [["Cu", "8b", 0.25, 0.25, 0], ["Cd", "4a", 0, 0, 0.2079], ["Si", "4a", 0, 0, 0.7114], ["Te", "8c", 0, 0.231, 0.859], ["S", "8d", 0.2143, 0, 0.5947]], "relaxed_in": "r²SCAN", "starting_structure": "a calculated one from the Open Quantum Materials Database"}, "values": {"host_band_gap_eV": 1.17, "stable_charges": [0, -1], "transition_levels": [{"charges": "0/-1", "above_valence_band_eV": null, "below_conduction_band_eV": null}]}, "ground_state": {"method": "r²SCAN", "program": "our DFT code", "energy_above_hull_meV_per_atom": 77, "magnetic_order": "none"}, "notes_on_the_results": {"notes": ["VASP then ran HSE06 on two of the defect's structures and on the perfect cell, with the atoms held. Those are the states that were stable in r²SCAN or might become so, and the hybrid hasn't tested any other charge. The valence-band top is the perfect cell's highest level, moved by r²SCAN's step from its k-point to the true top, and the gap of 1.2 eV is HSE06's by our DFT code. These values leave out spin–orbit coupling, which narrows the ground state's gap by 0.02 eV.", "A carrier is widely spread in the hybrid. In so small a cell its exchange with itself and the size correction then make its level too deep, so that isn't settled. In our tests such acceptors came out 0.15 to 0.35 eV deeper than measured.", "As the Fermi level rises through the gap, the defect's charge goes from 0 to −1. (0/−1) isn't settled, and came out 0.25 eV above the valence-band top and 0.91 eV below the conduction-band bottom. No positive state was found to be stable in the gap.", "Counting from the valence-band top, the study from r²SCAN's energies, in the same gap, has (0/−1) at 0.14 eV.", "At a charge of −1, it has 1 Si at 1.69 Å, 2 Cu at 1.96 Å and 1 Cd at 2.26 Å, where Te had 1 Si at 2.51 Å, 2 Cu at 2.57 Å and 1 Cd at 2.78 Å, and lies 0.4 Å off the site, and 2 Cu atoms have moved 1.1 to 1.2 Å towards the defect's site. At a charge of 0, with one unpaired electron and 48% of the atoms' spin on two Cu and one N, it has 1 Si at 1.70 Å, 2 Cu at 1.94 Å and 1 Cd at 2.28 Å, where Te had 1 Si at 2.51 Å, 2 Cu at 2.57 Å and 1 Cd at 2.78 Å, and lies 0.5 Å off the site, and 2 Cu atoms have moved 1.2 Å towards the defect's site.", "At a charge of 0 a carrier has a wide orbital, which in so small a cell gains up to 0.12 eV too much by exchange with itself, so it may be bound that much less."], "on_the_method": {"known_error": "Only two deep acceptors' levels were checked, which were 0.06 and 0.13 eV deeper than measured."}}, "run_times": {"this_property": ["Our DFT code, r²SCAN single point (8 atoms, 4×4×4 k-mesh): 12 s on 4 vCPUs (AMD EPYC).", "Our DFT code, HSE06 single point with band energies (8 atoms, 75 k-points, bands at 1 k-point): 56 s on 16 vCPUs (AMD EPYC).", "Our DFT code, r²SCAN single point with band energies (8 atoms, 5×5×5 k-mesh, bands at 4 k-points): 17 s on 4 vCPUs (AMD EPYC).", "Our DFT code, r²SCAN DFPT Γ-point phonons, permittivity and Born charges with their ground state (8 atoms, 200 k-points, further k-points of its own for the field's response): 84 s on 16 vCPUs (AMD EPYC).", "pydefect, finite-size charge corrections, 8 runs: 2 to 3 s each on 4 vCPUs (AMD EPYC), summing to 17 s.", "Its runs, timed or not, include those on the perfect crystal, and the semilocal search for the defect's structures."]}}